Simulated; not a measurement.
{"formula": "MgTiPdPt", "space_group": "F-43m", "property": "optical response and colour of a metal", "method": {"name": "r²SCAN", "program": "dft", "known_error": "In our tests on 21 metals, its reflectance near 633 nm missed the measured one by 4 percentage points in the median, but by 19 to 28 in copper, TiN and AuAl₂, and in an earlier test by 38 in VN."}, "notes": ["The spectrum is that of independent particles, without local fields or spin–orbit coupling. The free electrons' damping isn't calculated, but taken as 0.1 eV. The transitions between bands are smeared by 0.1 eV, and their lifetimes, which would smooth peaks and dips, are left out.", "A reflectance is a flat surface's at normal incidence, and the colour is that of its mirror reflection in daylight. They and ε are means over polarisations. The film is free-standing and has that mean ε, and the sunlight is AM1.5G. The sphere is far smaller than the wavelength, and a value for a range is a mean over photon energy. The dip is the lowest clear local minimum from 390 to 750 nm, and its place is only rough.", "The lowest plasmon is taken as the first energy at which ε₁ rises through zero with an ε₂ under 2, or under 5 if that zero is sharp. The strongest peak of energy loss can lie far higher. Over 8 eV ε₁ often grazes zero, so the plasmon can be many eV wide, and another zero could have counted. Its energy hasn't been tested against measurement."], "values": {"unscreened_plasma_energy_of_free_electrons_eV": 4.49, "lowest_plasmon_eV": 10.03, "interband_onset_eV": null, "reflectance_percent": {"450 nm": 47, "550 nm": 40, "633 nm": 50, "650 nm": 50}, "permittivity_at_633_nm": {"ε1": -1.9, "ε2": 13}, "dip_in_reflectance": {"wavelength_nm": 550, "reflectance_percent": 40}, "interband_ε2": {"0.5 eV": 130, "0.75 eV": 55, "1 eV": 23, "1.25 eV": 18, "1.5 eV": 17, "2 eV": 12, "3 eV": 10, "5 eV": 7.9}, "plasmonic_quality_−ε1/ε2_at_633_nm": 0.15, "colour_CIELAB": {"L*": 72, "a*": 5, "b*": -3, "C*": 6}, "sunlight_absorbed_by_an_opaque_piece_percent": 41, "daylight_through_a_10_nm_film_percent": 35, "absorption_of_a_small_sphere_in_water_um2_per_um3": {"400 to 700 nm": 19, "700 to 1350 nm": 6.8}, "mean_interband_ε2_from_800_to_2500_nm": 41}, "structure": {"cell": {"a": 6.292}, "sites": [["Mg", "4a", 0, 0, 0], ["Ti", "4b", 0.5, 0.5, 0.5], ["Pd", "4c", 0.25, 0.25, 0.25], ["Pt", "4d", 0.75, 0.75, 0.75]], "relaxed_in": "r²SCAN", "starting_structure": "a calculated one from the Alexandria database"}, "ground_state": {"method": "r²SCAN", "program": "dft", "energy_above_hull_meV_per_atom": 60, "magnetic_order": "none"}, "notes_on_the_results": {"notes": ["The mean ε₁ first rises through zero at 2.11 eV, but with an ε₂ of 11 that is too damped to count as a plasmon. The lowest zero that is sharp, or has little loss, is the plasmon at 10.03 eV.", "Up to 8 eV, the mean ε₂ of the transitions between bands has local peaks of 131 at 0.5 eV, 15 at 2.5 eV and 17 at 4.0 eV. It is already over 1 at 0.3 eV, the lowest energy that is looked at, so no onset is given. A clear window, in which it stays under 1 just above the plasmon, is looked for only where the plasmon lies under 5 eV.", "Between 0.5 and 5 eV, a small sphere of it in water absorbs with its most prominent peak at 3.04 eV, where its cross-section for each volume is 26 μm² per μm³ and ε is 1.2 + 10i. By 5 eV that cross-section has risen further, to 68. The sphere's plasmon needs ε₁ near −3.5 and a small ε₂."]}, "run_times": {"this_property": ["r²SCAN single point with independent-particle optics (4 atoms, 1,024 k-points, 65 bands, k·p interpolation between the k-points): 27 s on 4 vCPUs (AMD EPYC)."]}}